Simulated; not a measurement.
{"formula": "Sr2Te3O8", "space_group": "C2/c", "property": "Seebeck coefficient against doping and temperature", "of": {"carriers": "electrons"}, "method": {"name": "Boltzmann equation at a constant relaxation time, on HSE06's bands with spin–orbit coupling, as our own script fitted them to its levels and r²SCAN's", "program": "The DFT code and BoltzTraP2 26.3.1", "known_error": "In our only tests with gaps over 1 eV in r²SCAN, on three oxides and TiCoSb, whose gaps reach 2.2 eV, it fell short of all 14 measured coefficients, typically by a third. Our checks add no k-points between the lines that a note describes, so a value can occasionally be off by several times what they show, above all where many bands cross near an edge, as in a supercell."}, "notes": ["Each mass is that of one parabolic band with as many electrons and the same conductivity or Seebeck coefficient.", "The values without an axis are for grains of all orientations side by side. In so low a symmetry the axes are the conductivity's principal ones, which are found anew at each doping and temperature.", "While one sign of carrier conducts, the coefficient depends on how the relaxation time changes with energy, and not on its length. The second set of values has scattering in proportion to the density of states, which in doped crystals missed measurements by more, nearly always falling short, and sometimes had the wrong sign.", "The highest power factor is sought among the dopings of 10¹⁷ to 10²¹ per cm³ that give the coefficient the carriers' own sign, and leave the Fermi level within 0.5 eV of the gap.", "Doping only moves the Fermi level in the static crystal's bands, which is crude at 10²¹ per cm³. Phonon drag and polarons are left out, and whether the crystal can be so doped or so heated isn't calculated.", "The remaining notes are on the crystal's structure and ground state.", "The gap in r²SCAN is typically 20 to 30% too narrow, by our tests."], "values": {"net_doping_per_cm3": [1e+18, 1e+19, 1e+20, 1e+21], "seebeck_coefficient_microvolt_per_K": {"300 K": [-638, -440, -246, -67], "600 K": [-705, -507, -309, -117], "900 K": [-737, -538, -340, -142]}, "seebeck_coefficient_with_scattering_by_density_of_states_microvolt_per_K": {"300 K": [-585, -387, -198, -58], "600 K": [-677, -479, -283, -106], "900 K": [-721, -523, -326, -136]}, "seebeck_coefficient_by_axis_microvolt_per_K": {"best conducting": {"300 K": [-643, -445, -251, -67], "600 K": [-709, -510, -312, -120], "900 K": [-740, -541, -343, -145]}, "second": {"300 K": [-638, -440, -247, -72], "600 K": [-704, -506, -308, -112], "900 K": [-732, -534, -335, -134]}, "third": {"300 K": [-615, -417, -223, -59], "600 K": [-690, -492, -295, -107], "900 K": [-727, -528, -330, -136]}}, "conductivity_over_relaxation_time_1e18_per_ohm_m_s": {"300 K": [0.018, 0.18, 1.8, 14], "600 K": [0.015, 0.15, 1.4, 12], "900 K": [0.012, 0.12, 1.2, 10]}, "conductivity_over_relaxation_time_by_axis_1e18_per_ohm_m_s": {"best conducting": {"300 K": [0.036, 0.36, 3.6, 29], "600 K": [0.03, 0.3, 2.9, 25], "900 K": [0.025, 0.25, 2.5, 22]}, "second": {"300 K": [0.011, 0.1, 1.0, 8.2], "600 K": [0.0083, 0.083, 0.82, 6.9], "900 K": [0.0069, 0.069, 0.68, 5.8]}, "third": {"300 K": [0.0085, 0.085, 0.79, 5.0], "600 K": [0.0058, 0.057, 0.56, 4.2], "900 K": [0.0045, 0.045, 0.44, 3.7]}}, "fermi_level_above_the_conduction_band_bottom_eV": {"300 K": [-0.13, -0.07, 0.0, 0.1], "600 K": [-0.31, -0.2, -0.07, 0.08], "900 K": [-0.52, -0.34, -0.16, 0.05]}, "conductivity_mass_in_electron_masses": {"300 K": [1.5, 1.5, 1.6, 2.0], "600 K": [1.9, 1.9, 2.0, 2.3], "900 K": [2.3, 2.3, 2.4, 2.7]}, "seebeck_mass_in_electron_masses": {"300 K": [3.1, 3.1, 3.0, 2.3], "600 K": [2.6, 2.6, 2.5, 2.2], "900 K": [2.2, 2.2, 2.2, 1.9]}, "highest_power_factor_over_relaxation_time_1e10_W_per_m_K2_s": {"300 K": 13, "600 K": 20, "900 K": 23}, "doping_at_that_power_factor_per_cm3": {"300 K": 3e+20, "600 K": 4e+20, "900 K": 6e+20}, "seebeck_coefficient_at_that_power_factor_microvolt_per_K": {"300 K": -166, "600 K": -183, "900 K": -188}, "gap_of_these_bands_eV": 5.01}, "structure": {"cell": {"a": 14.113, "b": 6.149, "c": 13.058, "beta": 95.86}, "sites": [["Sr", "8f", 0.224, 0.1751, 0.3521], ["Te", "4e", 0, 0.8913, 0.25], ["Te", "8f", 0.1394, 0.1481, 0.0737], ["O", "8f", 0.0568, 0.076, 0.3501], ["O", "8f", 0.1241, 0.0874, 0.6687], ["O", "8f", 0.1951, 0.3312, 0.1753], ["O", "8f", 0.2454, 0.0065, 0.0302]], "relaxed_in": "r²SCAN", "starting_structure": "a guess, made by putting other elements into another crystal's structure, and relaxing or resizing it with learned potentials"}, "ground_state": {"method": "r²SCAN", "program": "dft", "energy_above_hull_meV_per_atom": 40, "magnetic_order": "none"}, "notes_on_the_results": {"notes": ["The bands are r²SCAN's, corrected by a fit to HSE06's own levels at 34 k-points. Near the edges the fit misses a point that is left out of it by about 5 meV, on average.", "The bands have a gap of 5.01 eV, against a gap of 4.16 eV in r²SCAN with spin–orbit coupling.", "The sums count the calculated bands' states within 1.2 eV of the band edges, with BoltzTraP2's limit on the Fermi function's argument (fd._FD_XMAX) set to 60. For the second set, our script finds the mean squared velocity at each energy in bins of 0.005 meV, on up to eight randomly shifted k-meshes.", "BoltzTraP2 interpolated the bands from 1,343 k-points that symmetry leaves distinct, and misses further points near the edges by about 1 meV. The crystal's lattice planes lie up to 13.0 Å apart, so each k-point near a band edge was put on a line of 16 across the zone, at right angles to those planes. As a check, the sums were repeated with lines of half as many, and with a Fourier series that is smoother from one line to the next, each time with other random shifts. That changes the given tables of Seebeck coefficients and conductivities by 2% or less, with a coefficient's size taken as at least 86 μV/K and at most 500."]}, "run_times": {"this_property": ["r²SCAN+SOC single point with band energies, 6 runs (26 atoms, 24 k-points): from 11 s (bands at 10 k-points) to 2.3 min (bands at 56 k-points) on 16 vCPUs, summing to 7.2 min.", "Gaussian-process model of a hybrid's correction to the bands, 3 runs: 1 to 2 s each on 4 vCPUs (AMD EPYC), summing to 5 s.", "HSE06+SOC single point with band energies, 5 runs (26 atoms, 9 k-points, bands at 6 k-points, light settings): 1.7 to 3.1 min each on 32 vCPUs (Intel Xeon), summing to 13 min.", "r²SCAN+SOC single point with band energies, 19 runs (26 atoms, 24 k-points): from 68 s (bands at 64 k-points) to 4.1 min (bands at 63 k-points) on 16 vCPUs (Intel Xeon), summing to 50 min.", "BoltzTraP2, band interpolation and Boltzmann transport, 3 runs (26 atoms, 25 bands): from 27 s (675 irreducible k-points) to 44 s (1,343 irreducible k-points) on 4 vCPUs (AMD EPYC), summing to 1.8 min.", "Together these used 22 vCPU-hours."]}}